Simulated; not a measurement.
{"formula": "SrCa4O5", "space_group": "C2/m", "property": "point defect", "of": {"defect": "Cl on O's site", "site": ["O", "2c", 0, 0, 0.5]}, "method": {"name": "r²SCAN supercell at one k-point, searched from several starting structures in PBEsol, corrected for its size, and set against HSE06's band edges", "program": "VASP 6.6.1, with our DFT code for the band edges and the permittivity, and pydefect 0.10.1 for the correction"}, "notes": ["Charges from +1 to −1 were calculated, in a supercell of 80 atoms whose images lie 10.9 Å apart. There, at one mean-value k-point, away from Γ, VASP relaxed twelve defect structures with PBEsol, and then, with r²SCAN, the best at each charge that the defect held. A relaxation stops, often at its first step in the second functional, once it is predicted to gain under 4 meV more in the first or 8 meV in the second, and that gain is counted. One that runs out of steps may have up to 50 meV left. The size correction (after Kumagai and Oba) uses a static permittivity of 15.0 to 16.1 by axis. Of three sites it is on the one that is lowest at a charge of +1, by 0.10 and 0.19 eV in PBEsol. Its other charges were started only there, and on another site its levels may differ.", "The remaining notes are on the crystal's structure and ground state.", "The gap in r²SCAN is typically 20 to 30% too narrow, by our tests."], "caution": "Some of these results are doubtful; see the notes after them.", "values": {"host_band_gap_eV": 5.16, "stable_charges": [1, 0], "further_charges_may_be_stable": true, "transition_levels": [{"charges": "+1/0", "above_valence_band_eV": 5.13, "below_conduction_band_eV": 0.03, "kind": "shallow donor"}], "formation_energy_with_fermi_level_at_valence_band_top_eV": {"+1": -2.17, "0": 2.97}, "formation_energy_with_fermi_level_in_mid_gap_eV": 0.42, "growth_for_these_energies": {"favours_the_defect": "most", "chemical_potentials_from_elements_at_0_K_eV": {"Cl": -4.38, "O": -5.95}, "in_equilibrium_with": ["the phases into which the crystal would decompose, in its place", "elemental Sr", "solid SrO from the Materials Project", "solid Sr₄OCl₆ from the Materials Project"]}}, "structure": {"cell": {"a": 11.429, "b": 3.44, "c": 8.452, "beta": 119.49}, "sites": [["Sr", "2a", 0, 0, 0], ["Ca", "4i", 0.1979, 0, 0.7962], ["Ca", "4i", 0.399, 0, 0.5952], ["O", "2c", 0, 0, 0.5], ["O", "4i", 0.2039, 0, 0.3082], ["O", "4i", 0.3951, 0, 0.1074]], "relaxed_in": "r²SCAN", "starting_structure": "a calculated one from the Alexandria database"}, "ground_state": {"method": "r²SCAN", "program": "our DFT code", "energy_above_hull_meV_per_atom": 20, "magnetic_order": "none"}, "notes_on_the_results": {"notes": ["Aligned by the mean electrostatic potential, HSE06's valence-band top lies 0.73 eV below r²SCAN's, and its conduction-band bottom 0.37 eV above r²SCAN's, whose gap is 4.06 eV with the supercell's settings. Unless it is said below, a deep level stays put while those edges move, so its depth changes by that edge's shift.", "The level (+1/0) is shallow: no deeper state of its electron was found by a search that began in PBEsol, and a hydrogen-like model with a calculated band mass of 0.55 free-electron masses binds it by roughly 0.032 eV.", "At a charge of +1, it has 6 Ca at 2.64 Å, where O had 6 Ca at 2.42 Å.", "These energies put the crystal 20 meV per atom above its competing phases of other formulas, which is within the functional's error, so it is taken as level with them, which narrows the chemical potentials' range or fixes them.", "At a charge of −1 the extra electrons spread widely from each of the search's usual starting structures that settled in PBEsol, whose conduction band lies too low. So four distorted starting structures were relaxed again at a k-point where that band lies 0.59 eV higher. None gave a settled structure with those electrons localised in the gap. A DX centre isn't ruled out.", "Cl₂ and O₂ are taken as no richer than at 1000 K and 1 bar, and all else is at 0 K. With the Fermi level less than 2.17 eV above the valence-band top its energy is below zero, so it would form until it had pushed the Fermi level back.", "Only the nearest neighbours are listed, so longer bonds may be left out. HSE06 often makes so wide a gap too narrow, by a few tenths of an eV or, in the widest, by over 2 eV, so levels may lie further from one edge or both than is given, and one just inside the true gap may be missed. The edges' error also passes into the formation energies of charged states, and of those with a shallow or localised carrier."], "on_the_method": {"known_error": "Twenty donors' levels were 0.15 eV from measured ones on average, but the seven deeper than 0.1 eV were 0.4 off and the worst 1.4; formation energies were 0.5 eV off for Schottky and Frenkel pairs, nearly all in halides, and a like calculation of neutral oxygen vacancies was 0.8 eV off."}}, "run_times": {"this_property": ["Our DFT code, r²SCAN single point (10 atoms, 81 k-points): 8 s on 4 vCPUs (AMD EPYC).", "Our DFT code, HSE06 single point (10 atoms, 36 k-points): 27 s on 16 vCPUs (AMD EPYC).", "Our DFT code, r²SCAN single point with band energies (10 atoms, 144 k-points, bands at 4 k-points): 10 s on 4 vCPUs (AMD EPYC).", "Our DFT code, r²SCAN DFPT Γ-point phonons, permittivity and Born charges with their ground state (10 atoms, 81 k-points, further k-points of its own for the field's response): 19 s on 16 vCPUs (AMD EPYC).", "pydefect, finite-size charge corrections, 11 runs: 1 to 3 s each on 4 vCPUs, summing to 21 s.", "Its runs, timed or not, include those on the perfect crystal, and any on an element, but not those behind its hull of competing phases."]}}